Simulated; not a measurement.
{"formula": "K2Li3GaO4", "space_group": "P2_1/c", "property": "effective masses", "method": {"name": "r²SCAN without spin–orbit coupling or phonons, as the bare bands' conductivity masses, averaged over each edge's carriers at 300 K", "program": "The DFT code and BoltzTraP2 26.3.1", "known_error": "We have no test on bands as narrow as its holes', whose masses depend strongly on the functional, and whose real carriers often hop as small polarons, while in our tests the electrons' masses of 12 semiconductors were 8% off HSE06's."}, "notes": ["A carrier's mass is the harmonic mean over directions.", "The distance to the next band is the least at one k-point, among the states within 0.1 eV of the edge.", "The remaining notes are on the crystal's structure and ground state.", "The gap in r²SCAN is typically 20 to 30% too narrow, by our tests."], "values": {"electron_mass_mₑ": 0.5, "electron_masses_by_direction_mₑ": {"at 28° from [101]": 0.47, "along b": 0.5, "at 10° from [10−1]": 0.54}, "electron_density_of_states_mass_mₑ": 0.49, "effective_density_of_conduction_states_at_300_K_per_cm3": 8.7e+18, "conduction_bottom_at": "Γ", "distance_to_the_next_conduction_band_eV": 1.25, "hole_mass_mₑ": 3.2, "hole_masses_by_direction_mₑ": {"at 5° from c": 1.4, "at 5° from the normal to the bc plane": 8.2, "along b": 13}, "hole_density_of_states_mass_mₑ": 5.5, "effective_density_of_valence_states_at_300_K_per_cm3": 3.2e+20, "valence_top_at": "Γ", "distance_to_the_next_valence_band_eV": 0.0}, "structure": {"cell": {"a": 5.513, "b": 8.754, "c": 10.902, "beta": 111.55}, "sites": [["K", "4e", 0.2031, 0.0076, 0.3612], ["K", "4e", 0.2192, 0.2254, 0.6077], ["Li", "4e", 0.1185, 0.738, 0.7013], ["Li", "4e", 0.1269, 0.009, 0.9297], ["Li", "4e", 0.4068, 0.5363, 0.2968], ["Ga", "4e", 0.3983, 0.7112, 0.5634], ["O", "4e", 0.2425, 0.5509, 0.6233], ["O", "4e", 0.2466, 0.1773, 0.8572], ["O", "4e", 0.2673, 0.6895, 0.3809], ["O", "4e", 0.2818, 0.6089, 0.1146]], "relaxed_in": "r²SCAN", "starting_structure": "a calculated one from the Materials Project"}, "ground_state": {"method": "r²SCAN", "program": "dft", "energy_above_hull_meV_per_atom": 0, "magnetic_order": "none"}, "run_times": {"this_property": ["r²SCAN single point with band energies, 5 runs (40 atoms, 24 k-points): from 16 s (bands at 38 k-points) to 77 s (bands at 320 k-points) on 16 vCPUs (AMD EPYC), summing to 4.0 min.", "BoltzTraP2, band interpolation and Boltzmann transport (40 atoms, 15 bands, 512 irreducible k-points): 5 s on 4 vCPUs (AMD EPYC).", "Together these used 64 vCPU-minutes."]}}